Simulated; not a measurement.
{"reaction": "BMe3(PH3) → BMe3 + PH3", "what": "Loss of PH3 from trimethyl(phosphine)boron as a neutral molecule, in the gas", "ligands": {"Me": "methyl", "PH3": "phosphine"}, "about": "Each species is calculated as one uncharged molecule in vacuum, in its lowest form found, whatever its form in a real solid, liquid or vapour. Molecules are chosen to fill series, and some have never been made.", "series": ["Loss of PH3 from MMe3(PH3) as a neutral molecule, in the gas", "Loss of L from BMe3L as a neutral molecule, in the gas", "Loss of PH3 from B(PH3)Z3 as a neutral molecule, in the gas"], "method": {"program": "The DFT code, in Gaussian basis sets, with all electrons and scalar relativity (X2C).", "structures": "Shapes, conformers and spins were searched with the learned potential OrbMol-v2. The lowest few of each spin were then relaxed in PBE0-D3(BJ), which also gave the harmonic vibrations. That used x2c-TZVPPall on C and H, and the energies' basis on other atoms.", "energies": "Single points on those structures, each with a search for lower electronic states, in x2c-TZVPPall (quadruple zeta from K on) with added diffuse functions, and with no counterpoise correction. Open shells are unrestricted, and so is a singlet where that lowers it. Each species has the spin that is lowest in ωB97M-V, which is the main method. ωB97M(2) is a double hybrid.", "CCSD(T)": "On restricted Hartree–Fock orbitals, in x2c-TZVPPall, plus MP2's change on going to x2c-QZVPPall with added diffuse functions. Hf to Hg instead have cc-pwCVTZ-PP and cc-pwCVQZ-PP, with core potentials. The valence is correlated, with any shells just under it, and the rest is frozen. It isn't extrapolated to a complete basis.", "thermal_terms": "An ideal gas at 1 bar, of rigid rotors with PBE0-D3(BJ)'s unscaled harmonic vibrations. The entropy of modes under about 100 cm⁻¹ is damped by Grimme's formula. Only one conformer counts, so entropies and free energies of floppy molecules are rough. All the methods share these terms, and the spin–orbit shift.", "charges_and_bond_orders": "Intrinsic charges and spin populations come from the DFT code's own form of intrinsic atomic orbitals, and bond orders are Wiberg–Mayer indices in similar orbitals.", "spin_orbit_coupling": "Only degenerate radicals' first-order lowering is counted, from their PBE0 orbitals, or for a free atom from the DFT code's built-in PBE atom."}, "check_against_measurements": "On 25 measured binding enthalpies of neutral ligands (mostly CO on transition metals, and amines and ethers on group 13), ωB97M-V is off by a mean of 13 kJ/mol (12%), and misses the marks that were set beforehand. Its changes between like molecules are 52% off, and 23 of the 27 clear ones have the right sign. The other methods' mean errors are PBE0-D3(BJ) 14% (a miss), r²SCAN-D4 17% (a miss), ωB97M(2) 27% (a miss), CCSD(T) 9.9% on 18. CCSD(T)'s leaves out 2 cases with a free Cu atom or opposed spins, withheld by a rule made after this check showed that such values can be far off.", "check_of_the_search": "Of 139 random reactions that were searched again, with 2.5 times the effort and other random starts, 0 of 263 species and 2 of 32 saddles came out over 4 kJ/mol lower. The largest fall in a barrier was 41 kJ/mol (13%). The reaction enthalpies moved by a mean of 0.1 kJ/mol (0.04%). That leaves out 1 whose repeat hadn't ended.", "products_less_reactants": {"enthalpy_at_298_K_kJ_per_mol": {"ωB97M-V": 3.9, "PBE0-D3(BJ)": 20.8, "r²SCAN-D4": 13.4, "ωB97M(2)": 8.9, "CCSD(T)": 9.6}, "agreement": "The 5 values leave its sign open, as at least one is within 4 kJ/mol of zero. They span 17 kJ/mol.", "its_parts_kJ_per_mol": {"ωB97M-V electronic energy": 13.3, "spin–orbit shift": 0.0, "PBE0-D3(BJ) zero-point energy": -14.2, "heating to 298 K": 4.8}, "PBE0-D3(BJ)_entropy_at_298_K_J_per_mol_K": 167, "ωB97M-V_Gibbs_energy_at_1_bar_kJ_per_mol": {"298 K": -46, "500 K": -77, "700 K": -107}, "D3(BJ)_dispersion's_part_of_PBE0's_value_kJ_per_mol": 13.7}, "the_broken_bond_in_PBE0-D3(BJ)": {"ligand": "PH3", "distances_Å": {"B–P": 2.006}, "bond_order": 0.79, "relaxed_force_constant_N_per_m": 85, "ligand's_intrinsic_charge_e": 0.52, "ligand's_Bader_charge_e": 0.11, "electronic_energy_to_part_the_unrelaxed_fragments_kJ_per_mol": 96, "their_relaxation_afterwards_kJ_per_mol": {"the rest": -59, "the ligand": -7}}, "ceilings_on_the_rate": {"method": "A rough ceiling, as no path was searched: the equilibrium constant, times the rate at which the two products would rejoin if every collision of hard spheres 5 Å across did so, and at most kT/h. A barrier to rejoining, a change of spin or the need to line up makes the real rate lower, perhaps by powers of ten. It's the forward rate alone, in the high-pressure limit, so a small molecule at a reactor's pressure can be far slower, and a surface far faster. The rates aren't checked against measurements, and an error of 10 kJ/mol changes one 8-fold at 300 °C. The methods share their entropies, whose error can be tenfold too, and isn't in the spread.", "200 °C": "In every method it's at the cap that kT/h sets, 10^13.0 per s, so the energies don't limit it.", "300 °C": "In every method it's at the cap that kT/h sets, 10^13.1 per s, so the energies don't limit it.", "400 °C": "In every method it's at the cap that kT/h sets, 10^13.1 per s, so the energies don't limit it."}, "species": [{"species": "BMe3(PH3)", "name": "trimethyl(phosphine)boron", "formula": "C3H12BP", "spin": "singlet", "starts_relaxed": {"by the learned potential": 32, "by DFT, until clearly higher": 4}, "in_PBE0-D3(BJ)": {"bonds_to_the_centre": [{"ligand": "Me", "count": 3, "distances_Å": {"B–C": 1.618}, "bond_order": 0.96, "relaxed_force_constant_N_per_m": 295, "ligand's_intrinsic_charge_e": -0.18}, {"ligand": "PH3", "count": 1, "distances_Å": {"B–P": 2.006}, "bond_order": 0.79, "relaxed_force_constant_N_per_m": 85, "ligand's_intrinsic_charge_e": 0.52}], "angles_degrees": {"C–B–C": [114], "C–B–P": [104]}, "centre's_charge_e": {"intrinsic": 0.01, "Bader": 1.82}, "dipole_moment_D": 3.33, "highest_filled_level_eV": -7.82, "orbital_gap_eV": 7.32, "zero_point_energy_kJ_per_mol": 372.5, "entropy_at_298_K_J_per_mol_K": 366, "strongest_harmonic_infrared_bands_[cm⁻¹,km/mol]": [[959, 216], [1313, 58], [2475, 51], [3012, 84], [3084, 196]], "atoms_Å": "B 0.000 0.000 0.000; C -1.434 -0.748 -0.032; H -1.362 -1.628 0.618; H -1.725 -1.119 -1.020; H -2.263 -0.147 0.356; C 0.377 0.659 1.429; H -0.409 1.293 1.852; H 1.307 1.237 1.425; H 0.527 -0.161 2.141; C 1.203 -0.836 -0.687; H 1.388 -1.719 -0.065; H 0.975 -1.208 -1.691; H 2.153 -0.293 -0.741; P -0.249 1.579 -1.212; H 0.840 2.453 -1.404; H -0.592 1.340 -2.559; H -1.245 2.522 -0.886"}}, {"species": "BMe3", "name": "trimethylborane", "formula": "C3H9B", "spin": "singlet", "starts_relaxed": {"by the learned potential": 16, "by DFT, until clearly higher": 1}, "in_PBE0-D3(BJ)": {"bonds_to_the_centre": [{"ligand": "Me", "count": 3, "distances_Å": {"B–C": 1.568}, "bond_order": 1.03, "relaxed_force_constant_N_per_m": 368, "ligand's_intrinsic_charge_e": -0.14}], "angles_degrees": {"C–B–C": [120]}, "centre's_charge_e": {"intrinsic": 0.41, "Bader": 2.01}, "dipole_moment_D": 0.0, "highest_filled_level_eV": -8.5, "orbital_gap_eV": 8.29, "zero_point_energy_kJ_per_mol": 295.4, "entropy_at_298_K_J_per_mol_K": 322, "strongest_harmonic_infrared_bands_[cm⁻¹,km/mol]": [[985, 27], [1180, 108], [1324, 262], [3081, 29], [3124, 89]], "atoms_Å": "B 0.000 0.000 0.000; C 1.081 -0.205 -1.118; H 1.787 0.635 -1.079; H 0.628 -0.141 -2.113; H 1.655 -1.131 -1.052; C -0.105 -1.022 1.185; H 0.853 -1.059 1.718; H -0.892 -0.817 1.913; H -0.245 -2.036 0.796; C -0.974 1.227 -0.068; H -1.012 1.754 0.891; H -1.993 0.848 -0.220; H -0.764 1.949 -0.860"}}, {"species": "PH3", "name": "phosphine", "formula": "H3P", "smiles": "P", "spin": "singlet"}], "run_times": ["search over shapes, conformers and spins, with the learned potential OrbMol-v2, 3 runs (4 to 17 atoms): 8 to 45 s each on 4 vCPUs (AMD EPYC).", "PBE0-D3(BJ) relaxations and vibrations, in the DFT code (17 atoms): 94 s on 8 vCPUs (AMD EPYC).", "single points in four functionals, with PBE0's charges and bond orders, in the DFT code (17 atoms): 64 s on 8 vCPUs (AMD EPYC).", "PBE0-D3(BJ) relaxations and vibrations, in the DFT code, 2 runs (4 to 13 atoms): 8 to 20 s each on 4 vCPUs (AMD EPYC).", "single points in four functionals, with PBE0's charges and bond orders, in the DFT code, 2 runs (4 to 13 atoms): 8 to 42 s each on 4 vCPUs (AMD EPYC).", "CCSD(T) in a triple-zeta basis, and MP2 in a quadruple-zeta one, in the DFT code (17 atoms): 67 s on 16 vCPUs (AMD EPYC).", "CCSD(T) in a triple-zeta basis, and MP2 in a quadruple-zeta one, in the DFT code (13 atoms): 21 s on 8 vCPUs (AMD EPYC).", "CCSD(T) in a triple-zeta basis, and MP2 in a quadruple-zeta one, in the DFT code (4 atoms): 4 s on 4 vCPUs (AMD EPYC).", "PBE0-D3(BJ) single points of the two unrelaxed fragments, in the DFT code (13 atoms): 8 s on 4 vCPUs (AMD EPYC)."]}